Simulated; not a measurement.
{"formula": "KFeF4", "space_group": "Cmcm", "property": "band gap", "method": {"name": "HSE06, without phonons or spin–orbit coupling", "program": "dft", "known_error": "In our tests on 44 magnetic insulators of 3d metals, HSE06 missed the measured gap, mostly an edge of absorption, by 0.7 eV on average, and was usually too wide."}, "notes": ["Whether the gap is direct is judged in the zone of the magnetic cell, which is twice as large as the crystal's primitive cell and folds its bands.", "Excitations within a partly filled d shell can absorb light far below this gap.", "The remaining notes are on the crystal's structure and ground state.", "r²SCAN+U can choose the wrong magnetic order, or give one to a crystal that really has none."], "structure": {"cell": {"a": 3.942, "b": 12.135, "c": 7.661}, "sites": [["K", "4c", 0, 0.2712, 0.25], ["Fe", "4a", 0, 0, 0], ["F", "4b", 0, 0.5, 0], ["F", "4c", 0, 0.0379, 0.25], ["F", "8f", 0, 0.1518, 0.5508]], "relaxed_in": "r²SCAN+U (U = 2.5 eV on Fe)", "starting_structure": "a calculated one from the Materials Project"}, "values": {"band_gap_eV": 4.93, "gap_type": "indirect, but nearly direct", "least_direct_gap_eV": 4.94, "sizes_of_the_largest_moments_within_atomic_spheres_μB": {"Fe": 4.07, "F": 0.11}}, "ground_state": {"method": "r²SCAN+U", "program": "dft", "energy_above_hull_meV_per_atom": 0, "band_gap_eV": 3.62, "magnetic_order": "antiferromagnetic"}, "run_times": {"this_property": ["HSE06 single point with band energies (24 atoms, 20 k-points, bands at 6 k-points, spin-polarised): 43 s on 16 vCPUs (Intel Xeon)."]}}